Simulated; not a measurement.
{"formula": "Ca2Cu4Sn3Ge", "space_group": "P-4m2", "property": "Mössbauer parameters", "of": {"nucleus": "119Sn"}, "method": {"name": "r²SCAN", "program": "dft", "known_error": "In our tests its isomer shifts missed 27 measured ones by 0.12 mm/s on average, and its splittings were typically a quarter off, and too large for tin(II)."}, "notes": ["The parameters are for atoms at rest. Velocities are for the γ ray of 23.87 keV. The splitting has the sign of eQVzz, for the excited level's tabulated quadrupole moment Q of −132 mb (Stone, IAEA, INDC(NDS)-0833, 2021). A site's number counts its element's sites in the structure's order.", "The isomer shift is against CaSnO₃ or SnO₂, from the density at the nucleus by a straight line that is fitted to the measured shifts of 27 sites. How well it ranks similar crystals hasn't been tested.", "Spin–orbit coupling is left out, which can move the gradients at and beside Sn. In our tests it moved some heavy elements' by next to nothing, and Bi's in Bi₂Se₃ by over half."], "structure": {"cell": {"a": 4.337, "c": 10.7}, "sites": [["Ca", "2g", 0, 0.5, 0.248], ["Cu", "1a", 0, 0, 0], ["Cu", "1b", 0.5, 0.5, 0], ["Cu", "2g", 0, 0.5, 0.63], ["Sn", "1c", 0.5, 0.5, 0.5], ["Sn", "2g", 0, 0.5, 0.8676], ["Ge", "1d", 0, 0, 0.5]], "relaxed_in": "r²SCAN", "starting_structure": "a calculated one from the Alexandria database"}, "values": {"sites": {"Sn1": {"isomer_shift_mm_per_s": 1.98, "quadrupole_splitting_mm_per_s": 1.22, "Vzz_1e21_V_per_m2": -14.7, "asymmetry": 0, "Vzz_axis": "along c"}, "Sn2": {"isomer_shift_mm_per_s": 1.79, "quadrupole_splitting_mm_per_s": 0.04}}, "mean_isomer_shift_mm_per_s": 1.86}, "ground_state": {"method": "r²SCAN", "program": "dft", "energy_above_hull_meV_per_atom": 58, "magnetic_order": "none"}, "notes_on_the_results": {"notes": ["At Sn2, a coarser mesh of k-points changes the quadrupole splitting by 0.02 mm/s.", "So its gradient, in 10²¹ V/m², isn't given as a value: Vzz = −0.42 at right angles to c and η = 0.49.", "By Löwdin's projections, Sn1's valence shell holds 1.48 s and 2.97 p electrons, of which the p orbital along the axis of Vzz holds 1.19 electrons, and the two across it 0.89 each on average; Sn2's valence shell holds 1.49 s and 3.40 p electrons, of which the p orbital along the axis of Vzz holds 1.15 electrons, and the two across it 1.13 each on average. These counts move charge from anions to cations, so they compare only between sites with like neighbours, and to about 0.03 electron. In our tests such counts followed large changes of a gradient, but not always those of about 10%. In a few test crystals an s electron was worth about +3.6 mm/s of shift, and a p electron −0.4."]}, "run_times": {"this_property": ["r²SCAN single point with electric field gradients, 2 runs (10 atoms): 21 s (968 k-points) and 38 s (1,960 k-points) on 16 vCPUs (AMD EPYC).", "r²SCAN single point (10 atoms, 432 k-points): 58 s on 4 vCPUs (AMD EPYC).", "Together these used 20 vCPU-minutes."]}}